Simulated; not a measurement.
{"formula": "LiScO2", "space_group": "I4_1/amd", "property": "band gap", "method": {"name": "HSE06, without phonons or spin–orbit coupling, but for the values that name the coupling", "program": "dft"}, "notes": ["Coordinates of k are in the reciprocal axes of the conventional cell."], "caution": "The crystal's structure or ground state is in some doubt; see the notes after the results.", "structure": {"origin_choice": 2, "cell": {"a": 4.18, "c": 9.277}, "sites": [["Li", "4a", 0, 0.75, 0.125], ["Sc", "4b", 0, 0.25, 0.375], ["O", "8e", 0, 0.25, 0.1461]], "relaxed_in": "r²SCAN", "starting_structure": "a calculated one from the Materials Project"}, "values": {"band_gap_eV": 5.75, "gap_type": "indirect, but nearly direct", "valence_top_at": "zone-boundary point k = (0.5, 0.5, 0)", "conduction_bottom_at": "Γ", "least_direct_gap_eV": 5.78, "least_direct_gap_at": "Γ", "band_gap_with_spin_orbit_eV": 5.75}, "ground_state": {"method": "r²SCAN", "program": "dft", "energy_above_hull_meV_per_atom": 0, "band_gap_eV": 4.52, "magnetic_order": "none"}, "notes_on_the_results": {"notes": ["Spin–orbit coupling doesn't change the gap in r²SCAN on this structure, and so is taken not to change HSE06's.", "The remaining notes are on the crystal's structure and ground state.", "Learned potentials relaxed some other structures of this formula and put them higher, and DFT didn't calculate them, so one may still be lower."], "on_the_method": {"known_error": "In our tests on crystals other than halides to which it gave 4 to 6 eV, HSE06 missed 14 measured band gaps by 0.4 eV on average, nearly always too narrow, and 28 edges of absorption by as much, either way."}}, "run_times": {"this_property": ["HSE06 single point with band energies (8 atoms, 75 k-points, bands at 5 k-points): 7 s on 16 vCPUs (AMD EPYC).", "r²SCAN+SOC single point with band energies (8 atoms, 128 k-points, with a search for the band edges over many further k-points): 8 s on 16 vCPUs (AMD EPYC).", "Together these used 4.0 vCPU-minutes.", "Of these, the runs added for a study of the band edges with spin–orbit coupling (methods run: r²SCAN+SOC) used 2.1 vCPU-minutes.", "A calculation may also rest on runs that weren't added for it."]}}